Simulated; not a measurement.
{"formula": "RbBaAlF6", "space_group": "P-31c", "property": "spin–orbit splittings at the band edges", "method": {"name": "r²SCAN with spin–orbit coupling", "program": "dft", "known_error": "In our tests on 11 semiconductors with no atom heavier than tellurium, r²SCAN's split-off energies were typically 5% under the measured ones (in Carrier and Wei, arXiv:cond-mat/0403409), while its gaps are usually too narrow, and its spin splittings have had only one test against measurement (Sakano et al., arXiv:1205.3005)."}, "notes": ["The bands, and so the gap, were made self-consistent with spin–orbit coupling, with no atom moved.", "The crystal has an inversion, which with time reversal keeps every level twofold, so no band's spins are split.", "The remaining notes are on the crystal's structure and ground state.", "The gap of a halide in r²SCAN is typically 25 to 35% too narrow, by our tests."], "values": {"r²SCAN_gap_without_the_coupling_eV": 6.96, "r²SCAN_gap_with_the_coupling_eV": 6.97, "valence_top_at": "Γ", "conduction_bottom_at": "Γ", "valence_spin_splitting_meV": 0, "valence_spin_splitting_coefficient_α_eV_Å": 0, "conduction_spin_splitting_meV": 0, "conduction_spin_splitting_coefficient_α_eV_Å": 0}, "structure": {"cell": {"a": 6.445, "c": 7.871}, "sites": [["Rb", "2b", 0, 0, 0], ["Ba", "2c", "1/3", "2/3", 0.25], ["Al", "2d", "2/3", "1/3", 0.25], ["F", "12i", 0.0999, 0.4334, 0.6218]], "relaxed_in": "r²SCAN", "starting_structure": "a calculated one from the Alexandria database"}, "ground_state": {"method": "r²SCAN", "program": "dft", "energy_above_hull_meV_per_atom": 80, "magnetic_order": "none"}, "notes_on_the_results": {"notes": ["Without the coupling, the valence edge at Γ has three levels within 95 meV. With it, the second pair of levels there lies 92 meV lower than the first, and the third 99 meV lower. The closest fit to one threefold level has a split-off energy of 9.8 meV. That doesn't count as a value, since unrelated levels can fit so small an energy by chance.", "Without the coupling, the conduction edge isn't a threefold level that lies clear of the other bands, so it gets no split-off energy.", "The remaining notes are on the crystal's structure and ground state.", "The crystal lies 80 meV per atom above another structure of this formula, one from our own calculations in space group P3m1."]}, "run_times": {"this_property": ["r²SCAN+SOC single point with band energies (18 atoms, 48 k-points, with a search for the band edges over many further k-points): 6 s on 16 vCPUs (AMD EPYC)."]}}